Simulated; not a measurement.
{"material": "amorphous In₆₄Sn₂₄Ga₁₂ oxide", "nominal_atomic_percent": {"Ga": 4.58, "In": 24.43, "O": 61.83, "Sn": 9.16}, "how_its_cells_were_made": "The learned potential PET-MAD-S 1.6 cooled 6 melts of about 101 atoms (starting temperature 3200 to 3900 K) at 71 to 230 K/ps, with its pressure corrected to DFT's, to 45% of their starting temperature, and then to 300 K in a few ps. VASP, in r²SCAN+rVV10 without spin, then relaxed each glass's atoms and volume at 0 K. Springs kept the hot anions from pairing. So fast a quench leaves more disorder than a real glass has, and the composition may really crystallise or unmix.", "cell": "Number 5 of 6. One cell's values scatter about the glass's.", "atoms_in_the_cell": {"Ga": 5, "In": 25, "O": 63, "Sn": 9}, "structure": {"method": "A learned potential's quench, last relaxed in r²SCAN+rVV10 by our DFT code.", "cubic_cell_side_angstrom": 10.976, "positions_angstrom": {"Ga": [[5.63, 5.36, 0.95], [9.57, 1.03, 3.6], [8.26, 9.01, 4.32], [3.34, 7.37, 2.13], [5.15, 6.09, 4.61]], "In": [[10.2, 7.25, 10.53], [6.92, 1.23, 1.9], [4.22, 2.94, 5.35], [3.93, 5.42, 7.75], [0.69, 2.05, 0.37], [10.68, 4.38, 2.29], [5.79, 8.4, 6.83], [8.18, 6.23, 6.4], [1.82, 5.54, 5.08], [3.7, 0.04, 6.72], [7.31, 4.02, 3.39], [1.0, 10.29, 9.45], [6.76, 6.48, 9.35], [7.24, 0.76, 5.58], [9.21, 1.38, 8.54], [1.41, 2.34, 3.87], [3.97, 8.33, 10.01], [9.73, 3.53, 5.86], [9.11, 9.24, 7.46], [9.21, 10.32, 0.42], [6.52, 3.18, 7.94], [3.78, 3.22, 2.06], [0.86, 1.02, 6.7], [1.12, 7.3, 7.9], [2.29, 5.26, 0.03]], "O": [[2.92, 3.9, 4.0], [6.43, 4.58, 10.5], [4.77, 7.35, 3.29], [1.57, 3.82, 1.38], [2.5, 1.69, 5.61], [6.45, 7.05, 5.42], [10.34, 0.68, 10.27], [5.93, 3.13, 1.96], [0.78, 6.02, 9.66], [4.32, 3.41, 7.41], [1.74, 5.18, 7.35], [1.86, 7.23, 3.34], [9.05, 8.08, 5.74], [10.64, 1.74, 5.02], [3.87, 9.31, 5.17], [10.32, 3.67, 10.42], [8.74, 3.81, 1.75], [1.75, 10.12, 6.39], [9.86, 5.15, 7.36], [8.53, 4.85, 4.84], [5.01, 9.91, 8.01], [3.93, 5.29, 1.61], [5.36, 1.67, 8.89], [3.89, 2.0, 0.25], [2.27, 8.74, 8.88], [10.5, 10.83, 7.79], [6.92, 9.06, 2.8], [10.76, 2.63, 7.59], [10.83, 2.06, 2.41], [8.95, 10.66, 4.87], [1.8, 0.21, 0.22], [5.82, 7.22, 0.23], [7.29, 0.32, 10.97], [7.72, 10.8, 8.14], [4.67, 10.15, 10.71], [6.5, 9.72, 5.2], [3.72, 6.15, 5.78], [1.08, 7.39, 5.85], [9.11, 7.95, 2.91], [8.07, 2.31, 6.75], [4.82, 7.18, 8.46], [3.8, 4.6, 9.71], [7.53, 7.86, 7.96], [7.83, 1.97, 3.83], [10.95, 8.97, 0.63], [2.54, 0.9, 8.35], [2.75, 7.31, 0.4], [0.27, 4.34, 4.33], [5.24, 1.21, 5.83], [1.64, 3.13, 9.66], [8.63, 5.96, 10.24], [6.92, 5.85, 2.23], [5.6, 4.33, 4.58], [6.66, 5.2, 7.64], [8.35, 8.47, 0.02], [3.46, 9.33, 2.28], [10.88, 6.31, 1.45], [7.93, 2.69, 9.44], [2.83, 1.43, 2.65], [0.55, 9.62, 3.59], [10.51, 8.38, 8.78], [5.22, 0.24, 2.55], [8.77, 0.18, 2.18]], "Sn": [[7.46, 7.63, 1.57], [8.38, 4.06, 10.78], [5.12, 9.45, 3.58], [1.89, 8.91, 4.85], [0.1, 8.07, 2.42], [3.52, 2.51, 9.27], [6.11, 10.91, 9.43], [0.27, 4.29, 8.64], [3.54, 0.16, 1.23]]}}, "density": {"method": "The volume that VASP's r²SCAN+rVV10 gave after the learned potential's quench.", "known_error": "It was 4% from the measured density (root mean square) in 45 oxide glasses and dense films.", "g_per_cm3": 6.65}, "thermal_conductivity": {"method": "Calculated by the harmonic theory of Allen and Feldman, in r²SCAN+rVV10 without spin, by our plane-wave PAW DFT code. That relaxed the cell's atoms again at its volume, to 0.003 eV/Å, and found its force constants by perturbation theory, at 500 eV and Γ. They were interpolated to 4×4×4 wavevectors, with the long-ranged forces of the Born charges. A mode's diffusivity sums its couplings to the others by the heat flux, and we gave that sum's delta function a Gaussian's standard deviation of 1 meV, which is four spacings of the lower half of the modes. The modes have Bose–Einstein statistics, and the structure is frozen at every temperature. Anharmonicity, the long free paths of sound waves, any electrons' heat and a film's interfaces are left out.", "known_error": "It usually reads low, and it failed its check on films. For about 55 bulk oxide glasses at room temperature, it gave a median 0.8 of the measured value, and 0.65 to 1.1 for eight in ten. About a quarter of those were measured as diffusivities, which we multiplied by our own heat capacities. For 19 oxide and nitride films the median was 0.8 too, but that range was 0.5 to 1.6, and it predicted the changes between one laboratory's films no better than assuming none. In–Zn and In–Ga–Zn oxides read 0.45 to 0.75, and no oxide of Hf or Zr could be checked. Other temperatures are nearly unchecked, and the cold values can be much lower still, as Si₃N₄'s was at 100 K.", "at_300_k_w_per_m_k": 0.799, "along_x_y_and_z_at_300_k_w_per_m_k": [0.834, 0.788, 0.774], "by_temperature_w_per_m_k": {"100 K": 0.45, "150 K": 0.59, "200 K": 0.687, "250 K": 0.753, "300 K": 0.799, "400 K": 0.854, "500 K": 0.884, "600 K": 0.901}}, "dielectric_response": {"method": "Perturbation theory in r²SCAN+rVV10 by our DFT code, on a shifted 2×2×2 mesh, with the ions' part from the harmonic modes at Γ. One soft mode can dominate that part in a cell.", "known_error": "These weren't themselves checked against measurements. In 356 oxide cells both constants were a median 2% above those of a method in VASP, whose static constant erred by about 25% against measured oxides. That one was 1.6 to 1.8 times too high for five of nine films with much La or Zr, and only 0.4 to 0.6 of the four highest measured constants, those of Nb₂O₅, SrTa₂O₆, LaLuO₃ and a bismuth borate.", "electronic_dielectric_constant": 4.34, "static_dielectric_constant": 16.1, "mean_born_charges_e": {"Ga": 3.05, "In": 3.28, "O": -2.11, "Sn": 3.95}}, "notes_on_the_results": {"remarks": ["1 of the 6 melts showed Bragg peaks at first, and ended amorphous only when cooled again, faster."]}, "run_times": ["r²SCAN+rVV10 relaxation, perturbation theory with a field and Allen–Feldman sums in our DFT code (102 atoms): 696 s on 16 vCPUs (AMD EPYC)."]}